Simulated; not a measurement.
{"formula": "Ba3BiN", "space_group": "Pm-3m", "property": "spin–orbit splittings at the band edges", "method": {"name": "r²SCAN with spin–orbit coupling", "program": "dft", "known_error": "In our tests on 11 semiconductors with no atom heavier than tellurium, r²SCAN's split-off energies were typically 5% under the measured ones (in Carrier and Wei, arXiv:cond-mat/0403409), while its gaps are usually too narrow, and its spin splittings have had only one test against measurement (Sakano et al., arXiv:1205.3005)."}, "notes": ["The bands, and so the gap, were made self-consistent with spin–orbit coupling, with no atom moved.", "The crystal has an inversion, which with time reversal keeps every level twofold, so no band's spins are split.", "The ground state's gap with the coupling is from another run, whose band edges were sought in another way.", "The remaining notes are on the crystal's structure and ground state.", "Without spin–orbit coupling, the gap in r²SCAN+rVV10 of a compound of Pb, Bi or Po can be far wider than the real one, as it is in PbTe and Bi₂Te₃."], "caution": "Some of these results are doubtful; see the notes after them.", "values": {"r²SCAN_gap_without_the_coupling_eV": 0.1, "r²SCAN_gap_with_the_coupling_eV": 0.07, "valence_top_at": "Γ", "conduction_bottom_at": "Γ", "valence_spin_splitting_meV": 0, "valence_spin_splitting_coefficient_α_eV_Å": 0, "conduction_spin_splitting_meV": 0, "conduction_spin_splitting_coefficient_α_eV_Å": 0}, "structure": {"cell": {"a": 5.511}, "sites": [["Ba", "3c", 0, 0.5, 0.5], ["Bi", "1a", 0, 0, 0], ["N", "1b", 0.5, 0.5, 0.5]], "relaxed_in": "r²SCAN+rVV10", "starting_structure": "a calculated one from the Materials Project"}, "ground_state": {"method": "r²SCAN+rVV10", "program": "dft", "energy_above_hull_meV_per_atom": 62, "magnetic_order": "none"}, "notes_on_the_results": {"notes": ["In so narrow a gap the coupling may have inverted the bands, which this calculation doesn't check.", "Without the coupling, the valence edge at Γ is a threefold level. With it, the second pair of levels there lies 43 meV lower than the first, and the third 43 meV lower. The closest fit to one threefold level has a split-off energy of 43 meV, with the reverse of the coupling's sign in p orbitals. That doesn't count as a value, since the coupling may have carried the level past the other edge.", "Without the coupling, the conduction edge isn't a threefold level that lies clear of the other bands, so it gets no split-off energy.", "The remaining notes are on the crystal's structure and ground state.", "The crystal lies 62 meV per atom above another structure of this formula, one from the Materials Project in space group P6_3/mmc."]}, "run_times": {"this_property": ["r²SCAN single point, 2 runs (5 atoms): 5 s (54 k-points) and 5 s (256 k-points) on 4 vCPUs (AMD EPYC).", "r²SCAN single point with band energies, 3 runs (5 atoms, 128 k-points): from 5 s (bands at 2 k-points) to 12 s (bands at 48 k-points) on 4 vCPUs (AMD EPYC), summing to 24 s.", "r²SCAN+SOC single point with band energies (5 atoms, 5×5×5 k-mesh, with a search for the band edges over many further k-points): 6 s on 16 vCPUs (AMD EPYC).", "Together these used 3.9 vCPU-minutes."]}}